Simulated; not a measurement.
{"formula": "C6H8AgBF4N4", "space_group": "P-1", "property": "refractive index and optical absorption", "method": {"name": "r²SCAN+rVV10 by independent particles, moved to HSE06's gap, without excitons, local fields, phonons or spin–orbit coupling", "program": "dft", "known_error": "In our tests on three crystals of molecules or rare-gas atoms the refractive index was 6 to 9% too high, partly because their relaxed cells are denser than the measured ones."}, "notes": ["Local fields, which are strong in a molecule or a molecular ion, would lower the index most along its bonds, and can halve the birefringence.", "The onsets rest on HSE06's gap, which is too narrow in such crystals, and leave out excitons, which lower a real edge and so take back much of that error, or reverse it. In our two tests, that gap lay 0.3 and 0.4 eV above the measured edge of absorption.", "Coordinates of k are in the reciprocal axes of the conventional cell.", "The remaining notes are on the crystal's structure and ground state.", "r²SCAN+rVV10 puts Cu's and Ag's filled d levels too high, so such a compound's gap is typically 0.6 to 1.1 eV too narrow, and can close."], "structure": {"cell": {"a": 5.125, "b": 7.8, "c": 12.433, "alpha": 77.89, "beta": 88.11, "gamma": 89.76}, "sites": [["Ag", "1a", 0, 0, 0], ["Ag", "1g", 0, 0.5, 0.5], ["B", "2i", 0.0717, 0.1079, 0.6989], ["C", "2i", 0.3075, 0.3086, 0.0311], ["C", "2i", 0.3376, 0.3271, 0.9181], ["C", "2i", 0.3453, 0.3447, 0.3296], ["C", "2i", 0.4957, 0.531, 0.6378], ["C", "2i", 0.4614, 0.185, 0.3706], ["C", "2i", 0.4745, 0.7868, 0.9256], ["N", "2i", 0.2959, 0.6094, 0.5809], ["N", "2i", 0.3263, 0.782, 0.5766], ["N", "2i", 0.3212, 0.8241, 0.0067], ["N", "2i", 0.4385, 0.7532, 0.1008], ["H", "2i", 0.1489, 0.3562, 0.0756], ["H", "2i", 0.2191, 0.3889, 0.8509], ["H", "2i", 0.1705, 0.3668, 0.283], ["H", "2i", 0.1921, 0.8678, 0.5388], ["H", "2i", 0.4117, 0.0536, 0.3643], ["H", "2i", 0.3572, 0.7691, 0.1736], ["H", "2i", 0.4217, 0.8325, 0.8413], ["H", "2i", 0.5139, 0.3904, 0.6517], ["F", "2i", 0.0456, 0.1009, 0.587], ["F", "2i", 0.0209, 0.0471, 0.2342], ["F", "2i", 0.075, 0.7491, 0.2788], ["F", "2i", 0.3346, 0.133, 0.7177]], "relaxed_in": "r²SCAN+rVV10", "starting_structure": "a measured one from the Crystallography Open Database"}, "values": {"refractive_index_at_long_wavelengths": 1.64, "electronic_permittivity": 2.7, "refractive_index_at_589_nm": 1.67, "refractive_index_at_589_nm_by_polarisation": {"at 55° from a": 1.59, "at 38° from b": 1.66, "at 35° from a": 1.75}, "birefringence_at_long_wavelengths": 0.146, "birefringence_at_589_nm": 0.158, "abbe_number": 37, "onset_of_direct_absorption_at_1_per_μm_eV": 4.98, "onset_above_band_gap_eV": 0.2, "onset_of_direct_absorption_at_10_per_μm_eV": 5.23, "direct_absorption_at_589_nm_per_μm": 0, "efficiency_of_an_ideal_solar_cell_0.5_μm_thick_by_direct_absorption_percent": 0.0}, "ground_state": {"method": "r²SCAN+rVV10", "program": "dft", "energy_above_hull_meV_per_atom": 230, "magnetic_order": "none"}, "notes_on_the_results": {"notes": ["Every transition is moved up by 1.06 eV, which makes the least direct gap 4.87 eV, as in HSE06. The band gap in HSE06 is 4.78 eV, and without phonons nothing is absorbed between the two.", "The transition across r²SCAN+rVV10's least direct gap, at the zone-boundary point k = (0, 0.5, 0), is forbidden or nearly so: its Kane energy 2|p|²/m is under 0.01 eV. The first transition at that point whose mean Kane energy is 1 eV or more lies 1.06 eV higher.", "Some polarisation reaches 1 per μm at 4.97 eV, and at 5.20 eV all of them do, a spread of 0.23 eV. The first polarisation lies at 20° from a and the last at 43° from c, 86° apart.", "Up to 12 eV, the mean ε₂, smoothed by 0.1 eV, has 5 peaks, of which the lowest in energy and the most prominent are 0.63 at 5.3 eV, 2.7 at 6.7 eV, 2.2 at 8.5 eV and 1.6 at 10.0 eV.", "The remaining notes are on the crystal's structure and ground state.", "Its volume ends 11% smaller than in the measured structure from which it began. The calculation leaves out thermal and zero-point expansion."]}, "run_times": {"this_property": ["HSE06 single point with band energies (48 atoms, 12 k-points, bands at 5 k-points): 56 s on 16 vCPUs (Intel Xeon).", "r²SCAN+rVV10 single point with independent-particle optics (48 atoms, 36 k-points, 18-point k-mesh for the optics, 219 bands, k·p interpolation between the k-points): 60 s on 16 vCPUs (Intel Xeon).", "r²SCAN+rVV10 single point with independent-particle optics (48 atoms, 36 k-points, 1 k-point for the optics, 73 empty bands): 40 s on 16 vCPUs (AMD EPYC).", "Together these used 42 vCPU-minutes."]}}